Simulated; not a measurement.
{"formula": "FeH3C4PO4", "space_group": "Cc", "property": "spin–orbit splittings at the band edges", "method": {"name": "r²SCAN with spin–orbit coupling", "program": "dft", "known_error": "In our tests on 11 semiconductors with no atom heavier than tellurium, r²SCAN's split-off energies were typically 5% under the measured ones (in Carrier and Wei, arXiv:cond-mat/0403409), while its gaps are usually too narrow, and its spin splittings have had only one test against measurement (Sakano et al., arXiv:1205.3005)."}, "notes": ["The bands, and so the gap, were made self-consistent with spin–orbit coupling, with no atom moved.", "Coordinates of k are in the reciprocal axes of the conventional cell.", "The remaining notes are on the crystal's structure and ground state.", "In a crystal of molecules, the gap in r²SCAN+rVV10 was typically 35 to 45% narrower than by G₀W₀ in our tests."], "structure": {"cell": {"a": 11.562, "b": 6.78, "c": 9.061, "beta": 106.83}, "sites": [["Fe", "4a", 0, 0.1693, 0], ["H", "4a", 0.1412, 0.1979, 0.7535], ["H", "4a", 0.2504, 0.3089, 0.972], ["H", "4a", 0.2303, -0.0044, 0.9341], ["C", "4a", 0.0892, 0.298, 0.1635], ["C", "4a", 0.3756, 0.3326, 0.5754], ["C", "4a", 0.4219, 0.1897, 0.3376], ["C", "4a", 0.4955, 0.4092, 0.983], ["P", "4a", 0.1601, 0.1682, 0.9119], ["O", "4a", 0.1468, 0.3836, 0.2692], ["O", "4a", 0.2943, 0.3355, 0.6241], ["O", "4a", 0.3695, 0.0983, 0.2321], ["O", "4a", 0.4913, 0.2397, 0.9733]], "relaxed_in": "r²SCAN+rVV10", "starting_structure": "a measured one from the Crystallography Open Database"}, "values": {"r²SCAN_gap_without_the_coupling_eV": 3.72, "r²SCAN_gap_with_the_coupling_eV": 3.71, "valence_top_at": "near k = (0.96, 0.07, −0.21)", "conduction_bottom_at": "near k = (0.67, 0, −0.33)", "valence_spin_splitting_meV": 9, "valence_spin_splitting_coefficient_α_eV_Å": 0.09, "conduction_spin_splitting_meV": 5}, "ground_state": {"method": "r²SCAN+rVV10", "program": "dft", "energy_above_hull_meV_per_atom": 545, "magnetic_order": "none"}, "notes_on_the_results": {"notes": ["Without the coupling, neither edge is a threefold level that lies clear of the other bands, so no split-off energy is given.", "Spins at the valence edge: the band's two branches lie 9.2 meV apart. The edge lies 0.172 Å⁻¹ from the zone-boundary point k = (1, 0, 0), where time reversal makes them meet, and 2.3 meV higher than the band there. Near that point they part by 2αk, with a linear coefficient α of 0.09 eV Å along [0 1 0] and next to nothing across it. The edge was found in a direction in which α is under 0.05 eV Å. The spins keep mostly to one axis, along [3 0 −2]. Their component along it makes up 100% of their squared length, with each direction of k weighted by its splitting squared. Rashba's pattern makes up 50% of the spins' squared length, with the same weights.", "Spins at the conduction edge: the band's two branches lie 5.4 meV apart. The edge lies 0.193 Å⁻¹ from the zone-boundary point k = (1, 0, −0.5), where time reversal makes them meet, and 58 meV lower than the band there. That is more than the splitting, so the edge has been moved by something else, and no linear coefficient describes it. Close to that point the band's branches part by 2αk, with α of 0.56 eV Å along [2 0 −3] and next to nothing across it, which doesn't count as the edge's.", "The remaining notes are on the crystal's structure and ground state.", "Its volume ends 7% smaller than in the measured structure from which it began. The calculation leaves out thermal and zero-point expansion."]}, "run_times": {"this_property": ["r²SCAN single point (26 atoms, 30 k-points): 11 s on 4 vCPUs (AMD EPYC).", "r²SCAN single point (26 atoms, 128 k-points): 11 s on 16 vCPUs (AMD EPYC).", "r²SCAN single point with band energies, 2 runs (26 atoms, 30 k-points): 12 s (bands at 41 k-points) and 13 s (bands at 62 k-points) on 16 vCPUs (AMD EPYC).", "r²SCAN+SOC single point with band energies (26 atoms, 30 k-points, with a search for the band edges over many further k-points): 71 s on 16 vCPUs (AMD EPYC).", "Together these used 29 vCPU-minutes."]}}